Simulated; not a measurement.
{"formula": "Tl2NiCrF6", "space_group": "I4/mmm", "property": "relaxed structure and formation energy", "method": {"name": "r²SCAN+U (U = 2.4 eV on Ni and 1 eV on Cr)", "program": "our DFT code", "known_error": "On oxides and halides with a U in our tests, it missed measured formation enthalpies by 0.03 eV per atom and volumes by 1% on average. Its competing phases and elements may have used any of our builds. Put on one zero, their energies agreed within 0.13 meV per atom in nine of ten, but about one magnetic run in fifty ended in another state."}, "notes": ["A learned potential took the relaxation's first steps, and DFT finished it. No distortion of lower symmetry was looked for, except any that an order of spins or orbitals brings, so the crystal may be unstable against one.", "The values with spin–orbit coupling rest on a further run, with no atom moved and the spins started along c. All the others leave it out. In our tests on six compounds, our DFT code and VASP differed by 0.01 eV per atom on average in the coupling's effect on the formation energy.", "The hull is built from a list of measured and predicted phases of these elements, in the same method. Most of those were relaxed by a learned potential and then loosely by DFT, which in a few left the potential's cell as it was.", "The energies of the metals with a U, and of O₂, F₂ and Cl₂, each have a shift that is fitted to measured formation enthalpies.", "In our tests on fluorides of Cr and Co, the method favoured the metal's higher valence by about 0.2 eV per metal atom, which bears on the energy above the hull.", "A label such as F1 counts that element's sites, in the structure's order.", "The formation energy is relative to hcp Tl, Ni's fitted energy, Cr's fitted energy and F₂'s fitted energy.", "Our list of phases has no other structure of this formula, so none was compared.", "Its gap is called direct or indirect in the zone of the magnetic cell, which is twice as large as the crystal's primitive cell and folds its bands.", "In our tests on five chlorides and bromides, the gap in r²SCAN with a U was up to 1.5 eV too narrow. We have tested no fluoride, whose gap may be several eV too narrow.", "r²SCAN+U can choose the wrong magnetic order, or give one to a crystal that really has none."], "caution": "Some of these results are doubtful; see the notes after them.", "values": {"formation_energy_eV_per_atom": -2.29, "energy_above_hull_meV_per_atom": 87, "band_gap_eV": 1.08, "gap_is_direct": false, "least_direct_gap_eV": 1.33, "density_g_per_cm3": 7.35, "volume_Å3_per_atom": 14.31, "magnetic_order": "antiferromagnetic", "kind_of_order_is_decided_in_this_method": true, "net_moment_μB_per_formula_unit": 0.0, "formation_energy_with_spin_orbit_eV_per_atom": -2.25, "band_gap_with_spin_orbit_eV": 0.99, "dimensions_of_bonding": 3, "is_polar": false, "nearest_neighbours_Å": {"Cr–F": 1.98, "Ni–F": 2.03, "Tl–F": 2.92}, "neighbours": {"Tl": "12 F (8 at 2.92 and 4 at 2.98 Å) [TlF₁₂ cuboctahedron]", "Ni": "6 F (4 at 2.03 and 2 at 2.06 Å) [NiF₆ octahedron]", "Cr": "6 F (2 at 1.98 and 4 at 2.18 Å) [CrF₆ octahedron, uneven bonds]", "F1": "1 Cr at 1.98 Å, 1 Ni at 2.06 Å (Cr–F–Ni 180°) and 4 Tl at 2.98 Å", "F2": "1 Ni at 2.03 Å, 1 Cr at 2.18 Å (Ni–F–Cr 180°) and 4 Tl at 2.92 Å"}, "shortest_distances_of_other_pairs_Å": {"Tl–Ni": 3.6, "Tl–Cr": 3.6}, "lowest_mixture_of_other_formulas": [{"formula": "TlCrF4", "space_group": "C2/c", "share_of_atoms": 0.45, "formation_energy_eV_per_atom": -2.726, "structure_is_by_analogy": true}, {"formula": "Tl3CrF6", "space_group": "P2_1/c", "share_of_atoms": 0.25, "formation_energy_eV_per_atom": -2.423, "structure_is_by_analogy": true}, {"formula": "TlNiF3", "space_group": "Pm-3m", "share_of_atoms": 0.25, "formation_energy_eV_per_atom": -2.176, "structure_is_from": "the Materials Project"}, {"formula": "Ni", "share_of_atoms": 0.05}], "energy_above_that_mixture_meV_per_atom": 87}, "structure": {"cell": {"a": 5.95, "c": 8.084}, "sites": [["Tl", "4d", 0, 0.5, 0.25], ["Ni", "2a", 0, 0, 0], ["Cr", "2b", 0, 0, 0.5], ["F", "4e", 0, 0, 0.2547], ["F", "8h", 0.2408, 0.2408, 0]], "relaxed_in": "r²SCAN+U (U = 2.4 eV on Ni and 1 eV on Cr)", "before_relaxation": {"source": "a calculated one from the Alexandria database", "space_group": "I4/mmm", "cell": {"a": 6.053, "c": 8.224}, "sites": [["Tl", "4d", 0, 0.5, 0.25], ["Ni", "2a", 0, 0, 0], ["Cr", "2b", 0, 0, 0.5], ["F", "4e", 0, 0, 0.2535], ["F", "8h", 0.2388, 0.2388, 0]]}}, "notes_on_the_results": {"notes": ["Through its 12 F, Tl shares faces with 6 Tl, 4 Ni and 4 Cr, and corners with 12 Tl. Through its 6 F, Ni shares faces with 8 Tl, and corners with 6 Cr. Through its 6 F, Cr shares faces with 8 Tl, and corners with 6 Ni.", "The lowest calculated mixture of competing phases rests on the fitted energy of Ni, with which that metal's compounds are usually off by 0.1 eV for each of its atoms, and seldom by over 0.3. Alloys and other metal-rich compounds of Ni are left out in r²SCAN+U, and one of them might lower the mixture.", "Occupations of the d shells' natural orbitals, out of 1 for each spin, with U = 1 eV on Cr and 2.4 eV on Ni: Ni, majority 1.00 × 4, 0.99 and minority 1.00 × 3, 0.13, 0.09; Cr, majority 0.99 × 3, 0.95, 0.16 and minority 0.11, 0.08, 0.05 × 2, 0.03.", "The electrons with a U may settle in several states, and this is the lowest that a search found in this cell."]}, "run_times": {"relaxation_and_ground_state": ["The learned potential PET-OMat, first guess at the structure, which DFT may not use (10 atoms): 8 s on 4 vCPUs (AMD EPYC).", "Our DFT code, r²SCAN+U single point, 12 runs (spin-polarised): from 9 s (10 atoms, 75 k-points) to 40 s (10 atoms, 8×8×8 k-mesh) on 4 vCPUs (Intel Xeon), summing to 4.0 min.", "Our DFT code, r²SCAN+U single point (20 atoms, 64 k-points, spin-polarised, light settings): 11 s on 16 vCPUs (Intel Xeon).", "Our DFT code, r²SCAN+U search for the lowest filling of the orbitals, 2 runs (spin-polarised, light settings): 16 s (20 atoms, 8 k-points) and 17 s (10 atoms, 16 k-points) on 4 vCPUs (Intel Xeon).", "Our DFT code, r²SCAN+U relaxation, 4 runs (spin-polarised): from 11 s (10 atoms, 5×5×5 k-mesh, 8 steps) to 30 s (20 atoms, 36 k-points, 8 steps) on 16 vCPUs (Intel Xeon), summing to 75 s.", "Our DFT code, r²SCAN+U single point with band energies, 2 runs (20 atoms, 150 k-points, spin-polarised): 27 s (bands at 24 k-points) and 34 s (bands at 65 k-points) on 16 vCPUs (Intel Xeon).", "Our DFT code, r²SCAN+U single point with band energies (20 atoms, 36 k-points, bands at 11 k-points, spin-polarised): 38 s on 4 vCPUs (Intel Xeon).", "Our DFT code, r²SCAN+U+SOC single point with band energies (20 atoms, 36 k-points, bands at 11 k-points): 26 s on 16 vCPUs (Intel Xeon).", "Together these used 67 vCPU-minutes."]}}